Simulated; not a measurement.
{"formula": "DyBi2O4I", "space_group": "P4/mmm", "property": "point defect", "of": {"defect": "Dy vacancy"}, "method": {"name": "HSE06 supercell at one k-point, with the atoms held where r²SCAN left them after a search in PBEsol, and corrected for its size", "program": "VASP 6.6.1, with our DFT code for the band gap and the permittivities, and pydefect 0.10.1 for the correction", "known_error": "This sort of defect wasn't checked systematically, but donors' levels deeper than 0.1 eV were 0.3 eV from measured ones on average, and anion vacancies' 0.5 eV; it binds localised holes less deeply than our study in r²SCAN, by up to 2 eV in the widest gaps."}, "notes": ["Charges from +1 to −3 were calculated, in a supercell of 64 atoms whose images lie 11.1 Å apart. There, at one mean-value k-point, away from Γ, VASP relaxed 24 defect structures with PBEsol, and then, with r²SCAN, the best at each charge that the defect held. A relaxation stops, often at its first step in the second functional, once it is predicted to gain under 4 meV more in the first or 8 meV in the second, and that gain is counted. One that runs out of steps may have up to 50 meV left. The size correction (after Kumagai and Oba) uses a static permittivity of 18 to 29 by axis.", "At a charge of −1 or above, the vacancy's holes can bond the anions around it in many ways. So further starting structures brought those anions together, or moved one towards the empty site. The most promising new structures, if any, were also relaxed in r²SCAN, and count where it finds them clearly lower. A still lower one isn't ruled out.", "Each charge's spin was chosen at a k-point that splits degenerate levels, and in PBEsol unless another came close there, so a higher one may be the true one.", "The remaining notes are on the crystal's structure and ground state.", "Dy is calculated as trivalent, with its 4f electrons held in the core, so their moment and levels are left out. Its PAW file is pslibrary's, regenerated with an added f projector that was set by agreement with VASP.", "The gap in r²SCAN is typically 20 to 30% too narrow, by our tests.", "With spin–orbit coupling a gap in r²SCAN is usually too narrow, so it needn't be nearer the real one than the gap without.", "The ground state's values with spin–orbit coupling are our DFT code's without it, plus the changes that VASP finds in r²SCAN, since our DFT code can't add it with our PAW files that hold 4f electrons in the core."], "caution": "Some of these results are doubtful; see the notes after them.", "structure": {"cell": {"a": 3.907, "c": 9.677}, "sites": [["Dy", "1a", 0, 0, 0], ["Bi", "2h", 0.5, 0.5, 0.2543], ["O", "4i", 0, 0.5, 0.1414], ["I", "1b", 0, 0, 0.5]], "relaxed_in": "r²SCAN", "starting_structure": "a measured one from the Crystallography Open Database"}, "values": {"host_band_gap_eV": 2.17, "stable_charges": null, "transition_levels": [{"charges": "+1/-3", "above_valence_band_eV": null, "below_conduction_band_eV": null}]}, "ground_state": {"method": "r²SCAN", "program": "our DFT code", "energy_above_hull_meV_per_atom": 0, "magnetic_order_without_4f_moments": "none"}, "notes_on_the_results": {"notes": ["VASP then ran HSE06 on five of the defect's structures and on the perfect cell, with the atoms held. Those are the states that were stable in r²SCAN or might become so, and the hybrid hasn't tested any other charge. The valence-band top is the perfect cell's highest level, moved by r²SCAN's step from its k-point to the true top, and the gap of 2.2 eV is HSE06's by our DFT code. These values leave out spin–orbit coupling, which narrows the ground state's gap by 0.36 eV. The 4f electrons of Dy are held in the core, so any band edge, level or trapping that they would bring is left out.", "As the Fermi level rises through the gap, the defect's charge seems to go from +1 to −3. (+1/−3) isn't settled: at a charge of −2, the study in r²SCAN, with self-interaction taken out, traps its hole, and the hybrid binds it less than that study does, and by under 0.6 eV if at all, on a structure from that study. Whatever that state's energy, the charges −1 and −3 cross 0.27 eV above the valence-band top and 1.90 eV below the conduction-band bottom. The charge of +1 may not be stable at all, since the state at a charge of −2 may lie lower.", "Counting from the valence-band top, the study from r²SCAN's energies, in the same gap, has (+1/−2) unsettled at 0.20 eV; (−2/−3) at 0.50 eV. That study's energy at a charge of −2 isn't plain r²SCAN's, whose self-interaction tends to spread a carrier. The trapped hole's energy is taken from its orbital, as calculated in the same structure without that carrier. Not all of that study's levels are settled.", "At a charge of −3, its 8 nearest O (at first 2.39 Å away) move about 0.2 Å outwards. At a charge of +1, with two unpaired electrons and 86% of the atoms' spin on two O, its 8 nearest O (at first 2.39 Å away) move by up to 0.2 Å outwards and 0.8 Å inwards, and two O have formed a bond of 1.24 Å.", "At a charge of +1, HSE06 leaves a force of 1.7 eV/Å, net of any in the perfect cell, on an atom, so that state might gain up to some tenths of an eV by relaxing. With self-interaction taken out, the study in r²SCAN traps a hole 0.50 eV from the valence-band top, at a charge of −2. Methods can differ by half an eV or more on such a carrier, even on one structure.", "These further numbers aren't settled. A state at a charge of −2 isn't counted, since a carrier is bound less than in r²SCAN with its self-interaction taken out. If it is counted, then by HSE06's own states, at +1, 0, −1, −2 and −3, the metastable (−2/−3) lies 0.03 eV above the valence-band top, and (+1/−3) lies 0.30 eV above the valence-band top.", "The study in r²SCAN has these doubts, which the hybrid hasn't tested. With the Fermi level at the valence-band top, Bi on Dy's site and a distant vacancy of Bi together cost 2.1 eV less, so there this vacancy may turn into such a pair.", "The remaining notes are on the crystal's structure and ground state.", "The ground state's band edges weren't searched for again with spin–orbit coupling, so its gap with that may be too wide."]}, "run_times": {"this_property": ["Our DFT code, r²SCAN single point, 2 runs (8 atoms): 6 s (64 k-points) and 8 s (256 k-points) on 4 vCPUs (AMD EPYC).", "Our DFT code, HSE06 single point with band energies (8 atoms, 64 k-points, bands at 1 k-point): 21 s on 16 vCPUs (AMD EPYC).", "Our DFT code, r²SCAN single point with band energies (8 atoms, 128 k-points, bands at 4 k-points): 7 s on 4 vCPUs (AMD EPYC).", "Our DFT code, r²SCAN DFPT Γ-point phonons, permittivity and Born charges with their ground state (8 atoms, 100 k-points, 400-point k-mesh for the field's response in a reduced basis, 864-point k-mesh for the sum of the electric susceptibility): 1.9 min on 16 vCPUs (AMD EPYC).", "pydefect, finite-size charge corrections, 36 runs: 2 to 4 s each on 4 vCPUs, summing to 85 s.", "Its runs, timed or not, include those on the perfect crystal, and the semilocal search for the defect's structures."]}}